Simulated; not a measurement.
{"formula": "CuInS2", "space_group": "I-42d", "property": "the optical frequencies, with the atoms that move in each", "method": {"name": "lattice dynamics at Γ, starting from the crystal as relaxed in vdW-DF-cx", "program": "VASP 6.6.1", "run_in": "vdW-DF-cx", "as_run": ["VASP calculated the vibrations at Γ from displacements in vdW-DF-cx, for the relaxed crystal."], "in_general": "The harmonic frequencies at the zone centre of the primitive cell are calculated in the ground state's own method and magnetic order, for a metal or an insulator. They leave out the longitudinal shift, anharmonicity and the rest of the zone, so they can't show that a crystal is stable. Against 15 or more crystals' measurements, r²SCAN's and HSE06's highest frequency was typically 2 or 3% off, more if soft. Our DFT code gives the force constants, or VASP the forces on displaced atoms, from which our own scripts take them. The scripts impose the crystal's symmetry and the acoustic sum rule, and find the modes."}, "notes": ["VASP calculated the vibrations at Γ from displacements in vdW-DF-cx, for the relaxed crystal."], "values": {"lowest_optical_vibration_at_Γ_in_cm⁻¹": 66, "highest_vibration_at_Γ_without_the_longitudinal_shift_in_cm⁻¹": 317}, "structure": {"cell": {"a": 5.506, "c": 11.102}, "sites": [["Cu", "4a", 0, 0, 0], ["In", "4b", 0, 0, 0.5], ["S", "8d", 0.2184, 0.25, 0.125]], "relaxed_in": "vdW-DF-cx", "starting_structure": "a measured one from the Crystallography Open Database"}, "notes_on_the_results": {"notes": ["Optical vibrations at Γ in cm⁻¹, each with the element that has the largest share of its kinetic energy: 66 (×2, 54% Cu), 75 (51% Cu), 81 (×2, 56% In), 89 (48% In), 143 (×2, 70% Cu), 157 (58% Cu), 241 (72% S), 249 (×2, 75% S), 282 (100% S), 283 (100% S), 293 (×2, 82% S), 304 (×2, 85% S), 305 (100% S), 313 (88% S), 317 (87% S).", "Each element's frequency in cm⁻¹, if one of its atoms moved in every primitive cell, all in step, with the other atoms held, as a root mean square over sites and directions: Cu 129, In 144 and S 269. The root mean square of all the frequencies at Γ, with the three acoustic ones as zero, is 213 cm⁻¹."]}, "run_times": {"this_calculation": ["VASP, vdW-DF-cx forces in one displaced cell for Γ phonons, 7 runs (8 atoms, 600 k-points): 4.2 to 9.0 min each on 16 vCPUs, summing to 49 min."]}}